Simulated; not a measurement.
{"formula": "Bi3InTe6", "space_group": "R3m", "property": "Raman spectrum", "method": {"name": "harmonic modes at Γ, from force constants by displacements in r²SCAN+rVV10, and Born charges and Raman tensors by perturbation theory in r²SCAN, with Placzek's formula for a powder's areas at 532 nm and 300 K, off resonance", "program": "The DFT code, with our own scripts for the modes, their symmetries and their areas", "known_error": "In our tests on 40 insulators, half of 110 measured Raman lines were met within 1.4%, and nine in ten within 7%."}, "notes": ["Strongest means of largest area. Widths aren't calculated, and a narrow line may stand taller.", "Only a few kinds of bond are examined in naming a mode's motion, so it may also stretch others.", "Polar modes are given at their transverse frequencies, with only the Raman area that is scattered within about 15 cm⁻¹ of those. Their longitudinal and oblique waves scatter at other frequencies, and are left out of the lines, the total and the shares.", "The vibrations are calculated without spin–orbit coupling, which can shift them with such heavy atoms.", "Stability away from Γ wasn't calculated.", "The remaining notes are on the crystal's structure and ground state.", "Without spin–orbit coupling, the gap in r²SCAN+rVV10 of a compound of Pb, Bi or Po can be far wider than the real one, as it is in PbTe and Bi₂Te₃.", "With spin–orbit coupling a gap in r²SCAN+rVV10 is usually too narrow, so it needn't be nearer the real one than the gap without."], "caution": "Some of these results are doubtful; see the notes after them.", "structure": {"cell": {"a": 4.355, "c": 62.169}, "sites": [["Bi", "3a", 0, 0, 0], ["Bi", "3a", 0, 0, 0.1032], ["Bi", "3a", 0, 0, 0.5028], ["In", "3a", 0, 0, 0.6027], ["Te", "3a", 0, 0, 0.1972], ["Te", "3a", 0, 0, 0.3001], ["Te", "3a", 0, 0, 0.4086], ["Te", "3a", 0, 0, 0.6944], ["Te", "3a", 0, 0, 0.8028], ["Te", "3a", 0, 0, 0.9127]], "relaxed_in": "r²SCAN+rVV10", "starting_structure": "a calculated one, made by putting other elements into a structure from the Materials Project or the Crystallography Open Database and relaxing it with the learned potential PET-OMat"}, "values": {"lines_allowed_by_symmetry": 18, "strongest_line_cm-1": null, "strongest_line_percent_of_area": null, "strongest_line_efficiency_1e-9_per_cm_per_sr": null, "total_efficiency_1e-9_per_cm_per_sr": null, "lines": [{"frequency_cm-1": 16, "symmetry": "E", "area_percent_of_strongest": null, "kinetic_energy_and_motion": "Bi 48%, Te 42%"}, {"frequency_cm-1": 24, "symmetry": "A1", "area_percent_of_strongest": null, "kinetic_energy_and_motion": "Te 51%, Bi 41%"}, {"frequency_cm-1": 27, "symmetry": "E", "area_percent_of_strongest": null, "kinetic_energy_and_motion": "Te 58%, In 31%"}, {"frequency_cm-1": 38, "symmetry": "E", "area_percent_of_strongest": null, "kinetic_energy_and_motion": "Bi 69%, Te 30%"}, {"frequency_cm-1": 55, "symmetry": "E", "area_percent_of_strongest": null, "kinetic_energy_and_motion": "Te 58%, Bi 42%; stretches Bi–Te"}, {"frequency_cm-1": 57, "symmetry": "A1", "area_percent_of_strongest": null, "kinetic_energy_and_motion": "Te 49%, Bi 46%"}, {"frequency_cm-1": 64, "symmetry": "A1", "area_percent_of_strongest": null, "kinetic_energy_and_motion": "Te 54%, Bi 31%"}, {"frequency_cm-1": 74, "symmetry": "E", "area_percent_of_strongest": null, "kinetic_energy_and_motion": "Te 64%, Bi 36%; stretches Bi–Te"}, {"frequency_cm-1": 103, "symmetry": "E", "area_percent_of_strongest": null, "kinetic_energy_and_motion": "Te 93%; stretches Bi–Te"}, {"frequency_cm-1": 106, "symmetry": "E", "area_percent_of_strongest": null, "kinetic_energy_and_motion": "Te 82%, Bi 18%; stretches Bi–Te"}, {"frequency_cm-1": 109, "symmetry": "E", "area_percent_of_strongest": null, "kinetic_energy_and_motion": "Te 73%, Bi 26%; stretches Bi–Te"}, {"frequency_cm-1": 111, "symmetry": "A1", "area_percent_of_strongest": null, "kinetic_energy_and_motion": "Te 92%; stretches Bi–Te"}, {"frequency_cm-1": 119, "symmetry": "A1", "area_percent_of_strongest": null, "kinetic_energy_and_motion": "Te 99%; stretches Bi–Te"}, {"frequency_cm-1": 126, "symmetry": "E", "area_percent_of_strongest": null, "kinetic_energy_and_motion": "In 50%, Te 49%; stretches In–Te"}, {"frequency_cm-1": 139, "symmetry": "A1", "area_percent_of_strongest": null, "kinetic_energy_and_motion": "Te 57%, Bi 35%; stretches Bi–Te"}, {"frequency_cm-1": 145, "symmetry": "A1", "area_percent_of_strongest": null, "kinetic_energy_and_motion": "Te 54%, Bi 46%; stretches Bi–Te"}, {"frequency_cm-1": 149, "symmetry": "A1", "area_percent_of_strongest": null, "kinetic_energy_and_motion": "Te 53%, Bi 46%; stretches Bi–Te"}, {"frequency_cm-1": 153, "symmetry": "A1", "area_percent_of_strongest": null, "kinetic_energy_and_motion": "In 51%, Te 40%; stretches In–Te"}], "optical_modes_by_where_symmetry_allows_them": {"Raman and infrared": "9A1 + 9E"}, "mean_electronic_permittivity": 22.35}, "ground_state": {"method": "r²SCAN+rVV10", "program": "dft", "energy_above_hull_meV_per_atom": 11, "magnetic_order": "none"}, "notes_on_the_results": {"notes": ["In r²SCAN+rVV10 the crystal has almost no gap, so any laser would be in resonance. So the lines' areas are unsettled, and nothing that rests on them counts as a value.", "Its lines under 50 cm⁻¹ aren't counted among the strongest, in the shares or in the efficiencies. They lie close to the laser's own line, and their areas go nearly as the inverse square of an unsure frequency. As calculated, and in percent of the strongest line above 50 cm⁻¹, those areas are 4 at 16, 11 at 24, 2 at 27 and 4 at 38 cm⁻¹.", "By the unsettled areas, the line of largest area above 50 cm⁻¹, at 64 cm⁻¹ and of symmetry A1, has an efficiency of 267844 × 10⁻⁹ per cm and steradian, and 32% of the area of all the transverse lines above 50 cm⁻¹. Together, they have 836152 × 10⁻⁹ per cm and steradian.", "The line at 109 cm⁻¹ is 82% as strong as the strongest, so a small error could make them change places.", "In the vibration at 64 cm⁻¹, with the largest move of an atom taken as 0.1 Å, the first-order changes of length include +0.01 to +0.03 Å for In–Te (2.90 to 3.16 Å long, and changing most at 3.16) and 0.00 to +0.06 Å for Bi–Te (3.05 to 3.26 Å long, and changing most at 3.26).", "For the three strongest lines above 50 cm⁻¹ by the unsettled areas, the sites with at least 15% of the kinetic energy are: Te6 (25%), Bi1 (19%) and Te4 (18%) in the A1 line at 64 cm⁻¹; Te3 (35%) and Te1 (22%) in the E line at 109 cm⁻¹; Te4 (32%) and Bi1 (29%) in the A1 line at 145 cm⁻¹. An element's sites are numbered in the structure's order.", "With a least direct gap of only 0.80 eV in r²SCAN+rVV10, the Raman strengths are rough, and in our test a gap of 1.2 eV gave ZnO the wrong strongest line. They grow fast as a gap narrows, so any error in the gap shows in them, and a laser of 2.33 eV that is near the real gap, or above it, gives other strengths, by resonance.", "The lowest frequency is too near zero to tell whether the crystal would distort, since for such a vibration a real one under 20 cm⁻¹ can't be told from an imaginary one.", "Spin–orbit coupling, which this spectrum leaves out, closes the crystal's calculated gap, and if it closes the real one these values don't hold."]}, "run_times": {"this_property": ["r²SCAN+rVV10 finite-difference Γ-point phonons with their ground state, 2 runs (10 atoms): 2.5 min (169 k-points) and 5.3 min (484 k-points) on 16 vCPUs (AMD EPYC).", "r²SCAN DFPT permittivity and Born charges with their ground state (10 atoms, 169 k-points, 484-point k-mesh for the density and further k-points of its own for the field's response): 4.2 min on 16 vCPUs (AMD EPYC).", "r²SCAN DFPT Raman tensors and χ⁽²⁾ with their ground state (10 atoms, 49 k-points, 392-point k-mesh for the density and further k-points of its own for the field's response): 40 min on 16 vCPUs (AMD EPYC).", "Together these used 14 vCPU-hours."]}}